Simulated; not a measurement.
{"formula": "Ni3VTe2S2", "space_group": "Cmm2", "property": "Bader charges", "method": {"name": "r²SCAN, with Bader's analysis of the density", "program": "our DFT code", "known_error": "In our tests on over 100 crystals, our DFT code's and VASP's mean charges of an element differed by 0.01 e in the median, and by about 0.3 e at most, in perchlorates, where our DFT code's match a calculation with all the electrons."}, "notes": ["A Bader charge is not an oxidation state: in a salt it's usually smaller, and in an alloy it also counts how the atoms share the space.", "Our own script averages the atoms' charges, and gives any maximum of the density on a bond between two like atoms of a non-metal or metalloid to those atoms.", "Electrons between the atoms, as in an electride, count as an atom's unless the density has a maximum there.", "The values leave out spin–orbit coupling.", "The remaining notes are on the crystal's structure and ground state.", "Without a U, r²SCAN can turn an insulating sulfide or selenide with moments into a metal, as r²SCAN did GaV₄S₈ in our tests, though most such metals had no gap in HSE06 either."], "caution": "The crystal's structure or ground state is in some doubt; see the notes after the results.", "structure": {"cell": {"a": 7.646, "b": 7.784, "c": 5.462}, "sites": [["Ni", "2a", 0, 0, 0], ["Ni", "4c", 0.25, 0.25, 0.444], ["V", "2a", 0, 0, 0.4819], ["Te", "4e", 0, 0.2685, 0.7445], ["S", "4d", 0.2317, 0, 0.2456]], "relaxed_in": "r²SCAN", "starting_structure": "a calculated one from the Open Quantum Materials Database"}, "values": {"mean_charges_e": {"Ni": 0.26, "V": 1.26, "Te": -0.24, "S": -0.78}, "mean_basin_volumes_Å3": {"Ni": 14.1, "V": 10.0, "Te": 31.7, "S": 23.4}}, "ground_state": {"method": "r²SCAN", "program": "our DFT code", "energy_above_hull_meV_per_atom": 86, "magnetic_order": "ferromagnetic", "kind_of_order_is_decided_in_this_method": false}, "notes_on_the_results": {"notes": ["The remaining notes are on the crystal's structure and ground state.", "The magnetic order is undecided, since the lowest states are too close to rank with confidence. DFT often gives a metal weak moments that the real one lacks, so this one's may not be real."]}, "run_times": {"this_property": ["Our DFT code, r²SCAN single point with Bader charges (8 atoms, 600 k-points, spin-polarised): 67 s on 16 vCPUs (AMD EPYC)."]}}